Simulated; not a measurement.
{"formula": "Nb4N5", "space_group": "I4/m", "property": "dilute substitutional solute", "of": {"solute": "Si"}, "method": {"name": "r²SCAN supercell, relaxed in a fixed cell and corrected for its strain", "program": "dft", "known_error": "In pure non-magnetic metals, plain r²SCAN missed 22 measured heats of solution by 0.13 eV on average and up to 0.5, 32 changes of volume by 0.6 Å³ and up to 3.8, with transition metals' the worst, and 18 bindings with a vacancy by 0.07 eV and up to 0.2, and all three heats at saturation were 0.3 to 0.7 eV too high; no compound was checked."}, "notes": ["One atom of Si took the place of one of Nb or N in a supercell of 72 atoms that repeats every 9.7 Å, and the atoms were relaxed in the fixed cell. Each of three unlike sites was calculated.", "An element's sites are numbered in the order in which the structure lists them."], "structure": {"cell": {"a": 6.879, "c": 4.28}, "sites": [["Nb", "8h", 0.1051, 0.2837, 0], ["N", "2a", 0, 0, 0], ["N", "8h", 0.1921, 0.5927, 0]], "relaxed_in": "r²SCAN", "starting_structure": "a measured one from the Crystallography Open Database"}, "values": {"replaces": "Nb", "heat_of_solution_from_its_element_eV": -0.09, "chemical_potential_of_the_replaced_atom_for_that_heat_from_its_element_eV": -2.73, "heat_of_solution_at_saturation_eV": 2.79, "change_of_volume_Å3_per_solute_atom": -4.7}, "ground_state": {"method": "r²SCAN", "program": "dft", "energy_above_hull_meV_per_atom": 26, "magnetic_order": "none"}, "notes_on_the_results": {"notes": ["Its heat of solution on Nb is −0.09 eV, counted from Si (space group Fd-3m), so dissolving it gives off heat. By these energies the host lies above a mixture of other phases, and so can't grow in equilibrium. The conditions that those would set stand in for its growth, with a chemical potential, counted from the element at 0 K, of −2.73 eV for Nb. Those conditions are richer in its gas than 1 bar at 1000 K, so that limit isn't kept here. The heat would be 3.90 eV on N2 and 5.41 eV on N1. At saturation the heat on Nb is 2.79 eV, with chemical potentials, counted from the elements at 0 K, of −2.88 eV for Si and −2.73 eV for Nb, in equilibrium with solid Nb₅N₆ from the Materials Project, solid Nb₃N₅ from the Materials Project and solid Si₃N₄ from the Materials Project. The higher the heat at saturation, the less dissolves. The host lies 26 meV per atom above its competing phases of other formulas, and is taken as level with them for the chemical potentials, which is a convention: setting them by the host and some of those phases could move a heat by many times that much.", "With the Si on Nb, relaxing moves the nearest atoms: 6 N by 0.14 to 0.28 Å inwards. The Si ends 0.13 Å off the site, and as nearest neighbours has 6 N at 1.91 to 2.03 Å. By the cell's stress and the host's bulk modulus, each atom of Si would shrink the crystal by 4.7 Å³, or 41% of a mean atom's volume. For the fixed cell's strain, 0.02 eV has been taken off its energy there. This state has no moments, and no run started with one on the solute.", "On N2 the Si would change the volume by +1.1 Å³, ends 2.20 Å off the site, and has 5 N at 1.92 to 2.06 Å. On N1 it would change the volume by +8.2 Å³, ends 0.90 Å off the site, and has 4 Nb at 2.39 Å and 4 N at 2.60 Å.", "No site between the atoms was calculated. Each cell was relaxed again after the Si had been pushed 0.3 Å off its place, so that no symmetry could hold it. That lowered the cell's energy by 0.32 eV for the lone Si on N1, and the results above are for that form. A lower form may still have been missed. Zero-point motion and the entropy of vibrations are left out."]}, "run_times": {"this_property": ["Choice of a supercell: 3 s on 16 vCPUs (AMD EPYC).", "r²SCAN single point (9 atoms, 1,600 k-points): 28 s on 16 vCPUs (Intel Xeon).", "r²SCAN single point, 10 runs: from 24 s (72 atoms, 3×3×3 k-mesh, spin-polarised) to 4.0 min (72 atoms, 200 k-points) on 16 vCPUs (AMD EPYC), summing to 16 min.", "r²SCAN relaxation in a fixed cell, 10 runs (72 atoms, 3×3×3 k-mesh): from 14 s (5 steps) to 2.7 min (22 steps) on 16 vCPUs (AMD EPYC), summing to 13 min.", "Together these used 7.7 vCPU-hours.", "Its runs, timed or not, include those on the perfect crystal, but not any shared ones behind its elements' energies and its competing phases."]}}